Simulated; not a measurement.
{"formula": "BaIr2B2", "space_group": "I4/mmm", "property": "Seebeck coefficient against doping and temperature", "of": {"carriers": "electrons"}, "method": {"name": "Boltzmann equation at a constant relaxation time, on HSE06's bands with spin–orbit coupling, as our own script fitted them to its levels and r²SCAN's", "program": "The DFT code and BoltzTraP2 26.3.1", "known_error": "In our tests on five undoped semimetals at 300 K, it had the wrong sign in two, and missed the measured coefficients by 8 to 79 μV/K, while it gave another, Fe₂VAl, a false gap of about 1 eV. In later tests with the DFT code on ScAs and WSi₂, whose bands overlap by over 1 eV, it had the right signs, and missed their small coefficients by up to 7 μV/K. Our only test on a doped crystal whose bands overlap by over 0.1 eV in r²SCAN was Cu₃SbSe₄, which is really a semiconductor, and there it missed measured coefficients by up to 370 μV/K."}, "notes": ["Each mass is that of one parabolic band with as many electrons and the same conductivity or Seebeck coefficient. Those are of the electrons alone, and count the undoped crystal's own among them.", "The values without an axis are for grains of all orientations side by side.", "While one sign of carrier conducts, the coefficient depends on how the relaxation time changes with energy, and not on its length. The second set of values has scattering in proportion to the density of states, which in doped crystals missed measurements by more, nearly always falling short, and sometimes had the wrong sign. Among undoped semimetals it had the measured sign in CoSi, NbP, NbAs, TaAs and ScAs, but on r²SCAN's bands not in Fe₂VAl.", "Doping only moves the Fermi level in the static crystal's bands, which is crude at 10²¹ per cm³. Phonon drag and polarons are left out, and whether the crystal can be so doped or so heated isn't calculated."], "caution": "Some of these results are doubtful; see the notes after them.", "values": {"net_doping_per_cm3": [1e+18, 1e+19, 1e+20, 1e+21], "seebeck_coefficient_microvolt_per_K": {"300 K": [3, 3, 3, 9], "600 K": [7, 7, 7, 9], "900 K": [8, 8, 8, 4]}, "seebeck_coefficient_with_scattering_by_density_of_states_microvolt_per_K": {"300 K": [3, 4, 4, 4], "600 K": [5, 6, 6, 10], "900 K": [7, 7, 8, 13]}, "seebeck_coefficient_by_axis_microvolt_per_K": {"a": {"300 K": [7, 7, 7, 15], "600 K": [15, 15, 15, 19], "900 K": [19, 19, 19, 15]}, "c": {"300 K": [-12, -12, -11, -8], "600 K": [-23, -22, -22, -18], "900 K": [-33, -33, -33, -29]}}, "conductivity_over_relaxation_time_1e18_per_ohm_m_s": {"300 K": [210, 210, 210, 190], "600 K": [210, 210, 210, 190], "900 K": [210, 210, 210, 200]}, "conductivity_over_relaxation_time_by_axis_1e18_per_ohm_m_s": {"a": {"300 K": [250, 250, 250, 220], "600 K": [250, 250, 250, 220], "900 K": [250, 250, 240, 220]}, "c": {"300 K": [130, 130, 130, 150], "600 K": [130, 130, 130, 150], "900 K": [130, 130, 130, 150]}}, "undoped_seebeck_coefficient_microvolt_per_K": {"300 K": 3, "600 K": 7, "900 K": 8}, "undoped_seebeck_coefficient_with_scattering_by_density_of_states_microvolt_per_K": {"300 K": 3, "600 K": 5, "900 K": 7}, "undoped_seebeck_coefficient_by_axis_microvolt_per_K": {"a": {"300 K": 7, "600 K": 15, "900 K": 19}, "c": {"300 K": -12, "600 K": -23, "900 K": -33}}, "undoped_conductivity_over_relaxation_time_1e18_per_ohm_m_s": {"300 K": 210, "600 K": 210, "900 K": 210}, "undoped_conductivity_over_relaxation_time_by_axis_1e18_per_ohm_m_s": {"a": {"300 K": 250, "600 K": 250, "900 K": 250}, "c": {"300 K": 130, "600 K": 130, "900 K": 130}}, "undoped_carriers_of_each_sign_per_cm3": {"300 K": 1e+21, "600 K": 1.1e+21, "900 K": 1.1e+21}, "fermi_level_above_the_conduction_band_bottom_eV": {"300 K": [0.6, 0.6, 0.61, 0.71], "600 K": [0.6, 0.6, 0.61, 0.71], "900 K": [0.6, 0.6, 0.61, 0.71]}, "conductivity_mass_in_electron_masses": {"300 K": [0.34, 0.34, 0.34, 0.38], "600 K": [0.34, 0.34, 0.35, 0.38], "900 K": [0.35, 0.35, 0.36, 0.39]}, "seebeck_mass_in_electron_masses": {"300 K": [0.62, 0.62, 0.63, 0.68], "600 K": [0.66, 0.66, 0.67, 0.81], "900 K": [0.73, 0.73, 0.74, 0.89]}, "overlap_of_these_bands_eV": 0.92}, "structure": {"cell": {"a": 3.936, "c": 11.466}, "sites": [["Ba", "2a", 0, 0, 0], ["Ir", "4d", 0, 0.5, 0.25], ["B", "4e", 0, 0, 0.3174]], "relaxed_in": "r²SCAN", "starting_structure": "a calculated one from the Materials Project"}, "ground_state": {"method": "r²SCAN", "program": "dft", "energy_above_hull_meV_per_atom": 0, "magnetic_order": "none"}, "notes_on_the_results": {"notes": ["The bands are r²SCAN's, corrected by a fit to HSE06's own levels at 62 k-points. Near the edges the fit misses a point that is left out of it by about 5 meV, on average.", "The bands have an overlap of 0.92 eV, against an overlap of 0.99 eV in r²SCAN with spin–orbit coupling. A narrow gap or an overlap can change much with the method, and these results with it.", "Within 0.3 eV of their bottom, the conduction bands have minima at a point near k = (0.4, 0.4, 0) (4 valleys). Here k is in the reciprocal axes of the conventional cell. Valleys with a barrier of under 15 meV between them count as one.", "BoltzTraP2 interpolated the bands from 793 k-points that symmetry leaves distinct, and misses further points in and around the overlap by about 3 meV.", "If the real crystal has a gap, even HSE06 may leave it too narrow or closed, since the structure was relaxed without one, which can move the bonds that set it.", "The undoped crystal's own electrons and holes change the coefficient by 10 μV/K or more up to 10²¹ per cm³ at 300 K, up to 10²¹ at 600 K and up to 10²¹ at 900 K, and the second set's often at heavier doping and lower temperature too. Those values, of which some even have their sign reversed, hang on the overlap, and on giving electrons and holes the same relaxation time.", "The undoped values hang on the overlap, and the coefficient above all on the assumption that electrons and holes have the same relaxation time.", "No doping that was calculated gives the coefficient the carriers' own sign, so they have no power factor."]}, "run_times": {"this_property": ["r²SCAN+SOC single point with band energies, 11 runs (5 atoms, 576 k-points): from 9 s (bands at 48 k-points) to 21 s (bands at 127 k-points) on 16 vCPUs (AMD EPYC), summing to 2.6 min.", "Gaussian-process model of a hybrid's correction to the bands, 3 runs: 1 to 2 s each on 4 vCPUs (AMD EPYC), summing to 5 s.", "HSE06+SOC single point with band energies, 2 runs (5 atoms, 72 k-points, light settings): 3.8 min (bands at 20 k-points) and 5.0 min (bands at 28 k-points) on 16 vCPUs (AMD EPYC).", "BoltzTraP2, band interpolation and Boltzmann transport (5 atoms, 6 bands, 793 irreducible k-points): 28 s on 4 vCPUs (AMD EPYC).", "BoltzTraP2, band interpolation and search for valleys (5 atoms, 6 bands, 793 irreducible k-points): 23 s on 4 vCPUs (AMD EPYC).", "Together these used 3.1 vCPU-hours."]}}